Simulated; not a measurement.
{"formula": "NbS3", "space_group": "P2_1/c", "property": "point defect", "of": {"defect": "F on S's site", "site": ["S", "4e", 0.1328, 0.0729, 0.9184]}, "method": {"name": "DD-RSH-CAM supercell at one k-point, with the atoms held where r²SCAN+rVV10 left them after a search in PBEsol, and corrected for its size", "program": "VASP 6.6.1, with our DFT code for the band gap and the permittivities, and pydefect 0.10.1 for the correction", "known_error": "Seventeen donors' levels were 0.19 eV from measured ones on average, but the six deeper than 0.1 eV were 0.4 off and the worst 1.7."}, "notes": ["Only the nearest neighbours are listed, so longer bonds may be left out."], "caution": "Some of these results are doubtful; see the notes after them.", "values": {"host_band_gap_eV": 1.12, "stable_charges": [0, -1], "further_charges_may_be_stable": true, "transition_levels": [{"charges": "0/-1", "above_valence_band_eV": 0.81, "below_conduction_band_eV": 0.31}]}, "structure": {"cell": {"a": 6.755, "b": 4.995, "c": 18.222, "beta": 90.07}, "sites": [["Nb", "4e", 0.0973, 0.1346, 0.1723], ["Nb", "4e", 0.3508, 0.6351, 0.3231], ["S", "4e", 0.1144, 0.6348, 0.2184], ["S", "4e", 0.1328, 0.0729, 0.9184], ["S", "4e", 0.1324, 0.6701, 0.9219], ["S", "4e", 0.3661, 0.135, 0.272], ["S", "4e", 0.3763, 0.1646, 0.5928], ["S", "4e", 0.3772, 0.5673, 0.5937]], "relaxed_in": "r²SCAN+rVV10", "starting_structure": "a calculated one from the Open Quantum Materials Database"}, "ground_state": {"method": "r²SCAN+rVV10", "program": "our DFT code", "energy_above_hull_meV_per_atom": 21, "magnetic_order": "none"}, "notes_on_the_results": {"notes": ["Charges from +1 to −1 were calculated, in a supercell of 128 atoms whose images lie 12.1 Å apart. There, at one mean-value k-point, away from Γ, VASP relaxed 13 defect structures with PBEsol, and then, with r²SCAN+rVV10, the best at each charge that the defect held. A relaxation stops, often at its first step in the second functional, once it is predicted to gain under 4 meV more in the first or 8 meV in the second, and that gain is counted. One that runs out of steps may have up to 50 meV left. The size correction (after Kumagai and Oba) uses a static permittivity of 6.5 to 13.2 by axis. Of three sites it is on the one that is lowest at a charge of +1, by 0.13 and 0.99 eV in PBEsol. Its other charges were started only there, and on another site its levels may differ. Of the six sites that S has, only three were calculated.", "VASP then ran DD-RSH-CAM on two of the defect's structures and on the perfect cell, with the atoms held. Those are the states that were stable in r²SCAN or might become so, and the hybrid hasn't tested any other charge. The valence-band top is the perfect cell's highest level, moved by r²SCAN's step from its k-point to the true top, and the gap of 1.1 eV is DD-RSH-CAM's by our DFT code. DD-RSH-CAM's share of exact exchange falls from 100% at short range to 11% at long range, which is the inverse of the crystal's electronic permittivity, and is half way between at 0.4 Å. Where a band edge is made of d levels whose shell isn't full, DD-RSH-CAM's gap can be far too wide: by 1 to 3 eV in the monoxides from MnO to NiO (Liu et al., 2020, J. Phys.: Condens. Matter 32, 015502). In our tests it is 0.7 eV too wide in TiO₂, whose shell is empty, and in LiCoO₂, whose cobalt has no moment, it is 6.5 eV where HSE06 gives 4.2.", "As the Fermi level rises through the gap, the defect's charge goes from 0 to −1. (0/−1) lies 0.81 eV above the valence-band top and 0.31 eV below the conduction-band bottom. No positive state was found to be stable in the gap.", "Counting from the valence-band top, the study from r²SCAN+rVV10's energies, in HSE06's gap of 1.1 eV, has (0/−1) at 0.79 eV. That puts (0/−1) 0.31 eV below HSE06's conduction-band bottom.", "At a charge of 0, with one unpaired electron and 73% of the atoms' spin on two Nb, it has 2 Nb at 2.21 Å and 1 S at 2.61 Å, where S had 1 S at 2.01 Å, and lies 0.8 Å off the site. At a charge of −1, it has 2 Nb at 2.20 Å and 2 S at 2.67 Å, where S had 1 S at 2.01 Å, and lies 0.7 Å off the site.", "The study in r²SCAN has this doubt. The charge +1 would be stable if its energy weren't taken to move with the valence-band top from r²SCAN to HSE06. In our runs HSE06 gave about two thirds of such defects a positive charge, so any level near that band may be wrong, and +1 may be stable.", "The remaining notes are on the crystal's structure and ground state.", "The crystal lies 21 meV per atom above another structure of this formula, one from the Materials Project in space group P2_1/m.", "In r²SCAN+rVV10, a gap as narrow as this crystal's is often half the real one, or less."]}, "run_times": {"this_property": ["Our DFT code, r²SCAN DFPT permittivity and Born charges with their ground state (32 atoms, 60 k-points, further k-points of its own for the field's response): 4.2 min on 16 vCPUs (AMD EPYC).", "Our DFT code, RPA@r²SCAN dielectric matrix at one q-point with its ground state (32 atoms, 2 k-points, 2,565 empty bands, 100 eV screening cutoff): 7.3 min on 16 vCPUs (Intel Xeon).", "Our DFT code, DD-RSH-CAM single point (32 atoms, 24 k-points): 5.7 min on 32 vCPUs (Intel Xeon).", "Our DFT code, DD-RSH-CAM's screened stand-in single point with band energies (32 atoms, 24 k-points, bands at 2 k-points): 5.8 min on 32 vCPUs (Intel Xeon).", "Our DFT code, r²SCAN single point (32 atoms, 16 k-points): 17 s on 4 vCPUs (AMD EPYC).", "Our DFT code, r²SCAN single point (32 atoms, 60 k-points): 17 s on 16 vCPUs (AMD EPYC).", "Our DFT code, r²SCAN single point with band energies, 3 runs (32 atoms, 40 k-points): from 16 s (bands at 9 k-points) to 35 s (bands at 97 k-points) on 16 vCPUs (AMD EPYC), summing to 74 s.", "Our DFT code, HSE06 single point with band energies (32 atoms, 24 k-points, bands at 2 k-points): 5.5 min on 32 vCPUs (AMD EPYC).", "Our DFT code, r²SCAN single point with band energies (32 atoms, 36 k-points, bands at 4 k-points): 10 s on 16 vCPUs (AMD EPYC).", "Our DFT code, r²SCAN DFPT Γ-point phonons, permittivity and Born charges with their ground state (32 atoms, 60 k-points, further k-points of its own for the field's response): 9.7 min on 16 vCPUs (AMD EPYC).", "pydefect, finite-size charge corrections, 12 runs: 2 to 4 s each on 4 vCPUs, summing to 33 s.", "Its runs, timed or not, include those on the perfect crystal, and the semilocal search for the defect's structures."]}}